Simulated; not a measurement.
{"formula": "Ca11Fe2N10", "space_group": "Cm", "property": "effective masses", "method": {"name": "r²SCAN without spin–orbit coupling or phonons, as the bare bands' conductivity masses, averaged over each edge's carriers at 300 K", "program": "The DFT code and BoltzTraP2 26.3.1", "known_error": "We have no test on magnets or on bands as narrow as its electrons', whose masses depend strongly on the functional, and whose real carriers often hop as small polarons."}, "notes": ["A carrier's mass is the harmonic mean over directions.", "The distance to the next band is the least at one k-point, among the states within 0.1 eV of the edge.", "A density-of-states mass is that of one band with both spins which would hold as many carriers.", "The moments are held in their order, which a real crystal may have lost at 300 K. Another order, even of nearly the same energy, can halve or double a heavy mass.", "Values are capped at 50 mₑ. A heavier mass is only rough, and the interpolation's noise can make it far too light.", "Coordinates of k are in the reciprocal axes of the conventional cell.", "The remaining notes are on the crystal's structure and ground state.", "r²SCAN can choose the wrong magnetic order, or give one to a crystal that really has none."], "caution": "Some of these results are doubtful; see the notes after them.", "values": {"electron_mass_mₑ": 3.3, "electron_masses_by_direction_mₑ": {"along b": 1.8, "along a": 2.8, "normal to the ab plane": "over 50"}, "electron_density_of_states_mass_mₑ": 2.5, "effective_density_of_conduction_states_at_300_K_per_cm3": 1e+20, "conduction_bottom_at": "zone-boundary point k = (0, 1, 0)", "distance_to_the_next_conduction_band_of_its_spin_eV": 0.17, "distance_to_the_conduction_bottom_of_the_other_spin_eV": 0.04, "hole_mass_mₑ": 2.8, "hole_masses_by_direction_mₑ": {"along a": 1.7, "along b": 2.0, "normal to the ab plane": "over 50"}, "hole_density_of_states_mass_mₑ": 2.1, "effective_density_of_valence_states_at_300_K_per_cm3": 7.6e+19, "valence_top_at": "zone-boundary point k = (0, 1, 0)", "distance_to_the_next_valence_band_of_its_spin_eV": 0.37, "distance_to_the_valence_top_of_the_other_spin_eV": 0.08}, "structure": {"cell": {"a": 6.299, "b": 10.379, "c": 12.311, "beta": 94.23}, "sites": [["Ca", "2a", 0, 0, 0], ["Ca", "2a", 0.201, 0, 0.3651], ["Ca", "2a", 0.4272, 0, 0.6211], ["Ca", "4b", 0.0271, 0.1933, 0.6135], ["Ca", "4b", 0.1055, 0.3048, 0.3818], ["Ca", "4b", 0.4068, 0.2082, 0.8672], ["Ca", "4b", 0.4541, 0.1994, 0.1214], ["Fe", "2a", 0.7825, 0, 0.2432], ["Fe", "2a", 0.8398, 0, 0.7507], ["N", "2a", 0.1048, 0, 0.7295], ["N", "2a", 0.5129, 0, 0.2537], ["N", "4b", 0.1619, 0.1978, 0.9972], ["N", "4b", 0.2025, 0.3567, 0.7342], ["N", "4b", 0.3157, 0.1661, 0.4969], ["N", "4b", 0.4138, 0.3578, 0.2673]], "relaxed_in": "r²SCAN", "starting_structure": "a calculated one from the Alexandria database"}, "ground_state": {"method": "r²SCAN", "program": "dft", "energy_above_hull_meV_per_atom": 38, "magnetic_order": "ferrimagnetic", "kind_of_order_is_decided_in_this_method": false}, "notes_on_the_results": {"notes": ["Electrons, whose edge lies at the zone-boundary point k = (0, 1, 0): 1.82 mₑ along b, 2.76 along a and 910 normal to the ab plane, with a harmonic mean of 3.29. Their density-of-states mass, that of one band with both spins which would hold as many carriers as all their valleys do, is 2.54 mₑ. At the edge's own wavevector, the next band of its spin lies 0.33 eV higher. Among the states within 0.1 eV of the edge, that vertical distance falls to about 0.17 eV. The other spin's edge lies about 0.04 eV higher.", "Holes, whose edge lies at the zone-boundary point k = (0, 1, 0): 1.70 mₑ along a, 2.05 along b and 480 normal to the ab plane, with a harmonic mean of 2.79. Their density-of-states mass, that of one band with both spins which would hold as many carriers as all their valleys do, is 2.10 mₑ. At the edge's own wavevector, the next band of its spin lies 0.58 eV lower. Among the states within 0.1 eV of the edge, that vertical distance falls to about 0.37 eV. The other spin's edge lies about 0.08 eV lower.", "The gap of these bands, 0.81 eV, is well under HSE06's, 1.60, but HSE06 can overstate the gaps of such compounds, so either may be the nearer.", "The remaining notes are on the crystal's structure and ground state.", "Learned potentials relaxed some other structures of this formula and put them higher, and DFT didn't calculate them, so one may still be lower.", "The magnetic order is undecided, since the lowest states are too close to rank with confidence. Its opposed Fe moments are equal, as in an antiferromagnet, and it counts as ferrimagnetic only because no symmetry relates their sites.", "The gap depends on the order: in r²SCAN and on the same k-points, another state, with a net moment of 4.0 μB per formula unit, has a gap that is 0.06 eV narrower.", "Without a U, the gap in r²SCAN of a compound with moments on an open d shell can be several times too narrow."]}, "run_times": {"this_property": ["r²SCAN single point with band energies, 5 runs (23 atoms, 96 k-points, spin-polarised): from 69 s (bands at 44 k-points) to 2.9 min (bands at 320 k-points) on 16 vCPUs (AMD EPYC), summing to 9.8 min.", "BoltzTraP2, band interpolation and Boltzmann transport (23 atoms, 8 bands, 372 irreducible k-points): 5 s on 4 vCPUs (AMD EPYC).", "Together these used 2.6 vCPU-hours."]}}